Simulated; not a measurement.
{"formula": "EuS", "space_group": "Fm-3m", "property": "orbital make-up of the electronic states", "method": {"name": "r²SCAN+rVV10, with Löwdin's projections of the states", "program": "our DFT code", "known_error": "In our tests on 61 crystals, our DFT code and VASP agreed within 0.05 eV on a centre and 1 point on a share nine times in ten, but another choice of orbitals often changes a share by 10 to 60% of itself, and typically moves a centre by 0.1 eV, or by 0.3 for an early metal's d and 0.7 for a metal's p."}, "notes": ["Our DFT code projects the states on free atoms' orbitals, made orthogonal by Löwdin's method, and our own script averages over energy, so counts and shares are approximate.", "A shell's centre is the mean energy of the middle 80% of its filled states, over all its element's atoms, and its marks are the means around their 10% and 90% points. Its count includes its share of the bonds, so a formally empty shell has one too.", "Energies are from the Fermi level, and states are counted down to −12 eV, or −17 for Eu 5d and S 3p. A shell may have gaps between its marks, so its centre is a mean and needn't be a level. Weight in a distant band can pull a mark far out, and the centre too.", "Densities of states are of both spins, and are converged to about 5%, except beside narrow peaks and in dips. Those at the Fermi level are averaged over about 0.1 eV, so beside a steep edge they take in its tail.", "The rest of the states lies in shells that aren't named, such as most elements' outer s, or in no orbital, as between the atoms. Most metals' empty p shells aren't projected on, so their neighbours' counts and shares take in part of that weight.", "The d shell of Eu is wide enough to take in part of the neighbours' states, so its weight in the filled states and at the Fermi level can be too high.", "These states are calculated without spin–orbit coupling, which would split Eu 4f.", "The remaining notes are on the crystal's structure and ground state.", "r²SCAN can make the volume of a compound of divalent Eu 5% too small."], "caution": "The crystal's structure or ground state is in some doubt; see the notes after the results.", "values": {"filled_shells": {"Eu 5d": {"electrons_per_atom": 1.5, "centre_eV": null, "lower_mark_eV": null, "upper_mark_eV": -1.4}, "Eu 4f": {"electrons_per_atom": 6.9, "centre_eV": -0.33, "lower_mark_eV": -0.4, "upper_mark_eV": -0.2}, "S 3p": {"electrons_per_atom": 4.6, "centre_eV": -4.0, "lower_mark_eV": -4.9, "upper_mark_eV": -3.4}}, "states_at_the_fermi_level_per_eV_per_atom": 0.38, "mean_states_per_eV_per_atom_in_ranges_from_the_fermi_level": {"−1.5 to 0 eV": 2.33, "−0.3 to 0 eV": 4.72, "0 to 0.3 eV": 0.18, "0 to 1.5 eV": 0.27}, "shares_at_the_fermi_level_percent": {"Eu 4f": 82, "Eu 5d": 11, "S 3p": 6, "the rest": 1}, "states_at_the_fermi_level_per_eV_per_atom_of_its_element": {"Eu 5d": 0.085, "Eu 4f": 0.63, "S 3p": 0.043}}, "structure": {"cell": {"a": 5.835}, "sites": [["Eu", "4a", 0, 0, 0], ["S", "4b", 0.5, 0.5, 0.5]], "relaxed_in": "r²SCAN+rVV10", "starting_structure": "a measured one from the Crystallography Open Database"}, "ground_state": {"method": "r²SCAN+rVV10", "program": "our DFT code", "energy_above_hull_meV_per_atom": 0, "magnetic_order": "ferromagnetic"}, "notes_on_the_results": {"notes": ["Part of Eu 5d lies far down, among the s bands, which pull its lower mark down to −13.6 eV, and can pull its centre too, which comes out at −5.09 eV, so neither is given as a value.", "Within 1.5 eV of the Fermi level the density of states, per eV and atom and averaged over about 0.1 eV, is highest (11.70) at −0.30 eV. It stays above half of that from −0.47 to −0.18 eV. Unaveraged, it is under 0.002, as in a gap or a very light band, from about −2.83 to −0.83 eV.", "The remaining notes are on the crystal's structure and ground state.", "Its volume ends 7% smaller than in the measured structure from which it began, which is beyond the usual error.", "r²SCAN puts europium's filled 4f states too high, which often closes a gap, and then makes its magnetic order unreliable. In that functional the crystal's electrons nearly fill whole bands, so the real one may well be a semiconductor.", "r²SCAN+rVV10 can choose the wrong magnetic order in a metal."]}, "run_times": {"this_property": ["Our DFT code, r²SCAN+rVV10 single point with density of states (2 atoms, 11×11×11 k-mesh, 19×19×19 k-mesh for the density of states, spin-polarised): 19 s on 4 vCPUs (AMD EPYC)."]}}